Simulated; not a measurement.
{"formula": "CaAg6Au6", "space_group": "Immm", "property": "electric field gradients and quadrupole couplings", "method": {"name": "r²SCAN", "program": "dft", "known_error": "These runs use's own PAW data, which differ from the ground state's."}, "notes": ["The gradients are for atoms at rest. Vzz is the tensor's principal value of largest size. A coupling is the size of eQVzz/h, for the isotope's tabulated quadrupole moment Q (Stone, IAEA, INDC(NDS)-0833, 2021). A site's number counts its element's sites in the structure's order.", "Spin–orbit coupling is left out, which can move the gradients at and beside Au. In our tests it moved some heavy elements' by next to nothing, and Bi's in Bi₂Se₃ by over half."], "caution": "Some of these results are doubtful; see the notes after them.", "values": {"sites": {"Ca": {"Vzz_1e21_V_per_m2": 0.48, "asymmetry": 0.64, "isotope": "43Ca", "quadrupole_coupling_size_MHz": 0.469, "highest_NQR_line_MHz": 0.096}, "Ag1": {"Vzz_1e21_V_per_m2": -5.63, "asymmetry": 0.78}, "Ag2": {"Vzz_1e21_V_per_m2": -10.3, "asymmetry": 0.12}, "Ag3": {"Vzz_1e21_V_per_m2": -4.81, "asymmetry": 0.85}, "Au1": {"Vzz_1e21_V_per_m2": -26.1, "asymmetry": 0.21, "Vzz_axis": "along b", "isotope": "197Au", "quadrupole_coupling_size_MHz": 345, "highest_NQR_line_MHz": 174}, "Au2": {"Vzz_1e21_V_per_m2": -22.5, "asymmetry": 0.4, "Vzz_axis": "at 27° to its shortest bond (to Au)", "isotope": "197Au", "quadrupole_coupling_size_MHz": 297, "highest_NQR_line_MHz": 153}}}, "structure": {"cell": {"a": 5.485, "b": 9.506, "c": 9.537}, "sites": [["Ca", "2a", 0, 0, 0], ["Ag", "4g", 0, 0.3534, 0], ["Ag", "4h", 0, 0.2815, 0.5], ["Ag", "4i", 0, 0, 0.3539], ["Au", "4j", 0.5, 0, 0.2106], ["Au", "8k", 0.25, 0.25, 0.25]], "relaxed_in": "r²SCAN", "starting_structure": "a calculated one from the Alexandria database"}, "ground_state": {"method": "r²SCAN", "program": "dft", "energy_above_hull_meV_per_atom": 50, "magnetic_order": "none"}, "notes_on_the_results": {"notes": ["By Löwdin's projections in the DFT code, Au1's d orbitals hold 9.76 electrons, and dxy + dx²−y² − (dxz + dyz)/2 − dz² is +0.04, with z along the axis of Vzz; Au2's d orbitals hold 9.76 electrons, and dxy + dx²−y² − (dxz + dyz)/2 − dz² is +0.04, with z along the axis of Vzz. These counts move charge from anions to cations, so they compare only between sites with like neighbours, and to about 0.03 electron. A positive imbalance makes Vzz more positive, but uneven p orbitals, which aren't counted, often outweigh it.", "The gradient at Au1 and Au2 is less sure than the known error says. Those of linear gold(I) were 11 to 38% too small, and those of square-planar gold(III) up to 1.9 mm/s off, most of all where the measured one is near zero.", "At Ca, Ag1, Ag2 and Ag3, a coarser mesh of k-points may change the gradient by up to a quarter, or by 0.04 × 10²¹ V/m² where it is small.", "Where the asymmetry is near 1, Vzz's sign and axis say little."]}, "run_times": {"this_property": ["r²SCAN single point with electric field gradients (13 atoms, 768 k-points): 4.7 min on 4 vCPUs (Intel Xeon).", "r²SCAN single point with electric field gradients on a coarser k-mesh as a check (13 atoms, 360 k-points): 82 s on 4 vCPUs (Intel Xeon).", "r²SCAN single point (13 atoms, 360 k-points): 27 s on 16 vCPUs (Intel Xeon).", "Together these used 31 vCPU-minutes."]}}